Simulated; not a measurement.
{"formula": "Cu2HgSiSe4", "space_group": "I-42m", "property": "lattice thermal conductivity", "of": {"temperature_K": 600}, "method": {"name": "the phonons' Boltzmann equation with three-phonon, four-phonon and isotope scattering, and wave-like tunnelling between branches, on forces from r²SCAN", "program": "The DFT code, phono3py 4.13 and FourPhonon 1.3, with our own scripts for the force constants", "known_error": "In our tests near 300 K, some in PBEsol, crystals that were too anharmonic for this method or had imaginary modes came out at 0.3 to 4 times the measured value."}, "notes": ["The crystal is taken as perfectly ordered, and any mixing of its elements on one kind of site, as in a solid solution, would usually lower the conductivity, and greatly if their masses differ widely.", "Wavevectors q are in the reciprocal axes of the conventional cell.", "The values leave out spin–orbit coupling.", "The remaining notes are on the crystal's structure and ground state.", "r²SCAN puts Cu's and Ag's filled d levels too high, so such a compound's gap is typically 0.6 to 1.1 eV too narrow, and can close."], "caution": "Some of these results are doubtful; see the notes after them.", "values": {"conductivity_W_per_m_K": null}, "structure": {"cell": {"a": 5.754, "c": 10.88}, "sites": [["Cu", "4d", 0, 0.5, 0.25], ["Hg", "2a", 0, 0, 0], ["Si", "2b", 0, 0, 0.5], ["Se", "8i", 0.2211, 0.2211, 0.3674]], "relaxed_in": "r²SCAN", "starting_structure": "a calculated one from the Alexandria database"}, "ground_state": {"method": "r²SCAN", "program": "dft", "energy_above_hull_meV_per_atom": 0, "magnetic_order": "none"}, "notes_on_the_results": {"notes": ["The conductivity isn't settled, since in displacements as large as thermal motion's at 600 K the cubic forces are 31.6% of the harmonic ones, and we trust force constants of the lattice at rest only up to 30%. The fitted force constants give no imaginary phonon.", "Its phonons' widths are on average 9.8% of their frequencies, where we trust this perturbation theory only up to 8%. Without four-phonon scattering, whose calculated rates are unsure once they are so high, the mean width would be 6.4%. The solution itself came to 0.64 W/(m K), as a mean over directions. That and the figures below may be far off, and count as no values. In our tests, crystals that were too anharmonic mostly came out at 0.4 to 0.9 times their measured conductivities, but CuI at 4 times. The force constants were fitted to the forces in 140 randomly displaced supercells, without the long-range forces of Born charges, for which the crystal's gap in r²SCAN is too narrow.", "By direction, the solution came to 0.67 W/(m K) in the plane of a and b, and 0.57 along c.", "The heat capacity is 1.81 MJ/(m³ K). In displacements as large as classical thermal motion's, the cubic forces are 32% of the harmonic ones. The strongest bonds set that figure, which says little of a loosely held atom. Over all the modes, most of which carry little heat, the phonons' widths are on average 9.8% of their frequencies, and would be 6.4% without four-phonon scattering. Four-phonon collisions make 39% of the scattering of those that carry the heat.", "Half of the heat is carried by phonons below 22 cm⁻¹, and nine tenths below 81, in a spectrum that reaches 416 and whose widest gap runs from 214 to 370. Half is carried by free paths of over 16 nm, in modes that hold 0.34% of the heat capacity. Half is carried by phonons that are faster than 1.6 km/s, and half by those that live longer than 11 ps. These medians follow whichever modes still carry the heat, so more scattering can raise them.", "By frequency, in steps of 20 cm⁻¹ from zero, the shares of the heat are 42, 25, 13, 9, 5 and 3%, with 3% above 120. By branch, counted from the lowest at each wavevector, the first 6 carry 31, 24, 12, 6, 7 and 4%, and the other 18 together 16%.", "These are the 8 modes with the largest shares of the heat on this mesh of 1,210 wavevectors, each with its number of equivalent wavevectors, its frequency, speed and lifetime, and their joint share: branch 2 at q = (1/11, 0, 0), ×4, 12 cm⁻¹, 2.3 km/s, 43 ps, 5.8%; branch 1 at q = (1/11, 0, 0), ×4, 12 cm⁻¹, 2.1 km/s, 45 ps, 5.6%; branch 1 at q = (1/11, 0, 1/5), ×8, 12 cm⁻¹, 1.5 km/s, 48 ps, 5.4%; branch 3 at q = (1/11, 0, 0), ×4, 20 cm⁻¹, 3.6 km/s, 12 ps, 4.2%; branch 2 at q = (1/11, 0, 1/5), ×8, 18 cm⁻¹, 2.0 km/s, 19 ps, 4.0%; branch 3 at q = (0, 0, 1/5), ×2, 21 cm⁻¹, 3.2 km/s, 20 ps, 3.5%; branch 1 at q = (1/11, 1/11, 1/5), ×8, 16 cm⁻¹, 1.6 km/s, 28 ps, 3.0%; branch 2 at q = (0, 0, 1/5), ×2, 14 cm⁻¹, 2.1 km/s, 38 ps, 2.7%. The modes nearest Γ also stand for the longer waves that the mesh misses, so their shares, and those of the lowest frequencies, depend on the mesh. The four-phonon rates are sampled at random, so the lifetime and share of a mode that is scattered mostly that way can be far off.", "It would be 64% higher without four-phonon scattering, the same with one isotope of each element, and the same by relaxation times, which treat every collision as resisting the flow. Tunnelling between modes gives 24% of it, or 0.16 W/(m K), which is left out of the shares of the heat above. Our own correction for the longest sound waves, which phono3py's mesh samples poorly, gives 13% of the conductivity. In grains of 100 nm, whose walls scatter every phonon, it is 0.52 W/(m K), or 81% as much. Of the heat in those grains, tunnelling aside, half is carried below 30 cm⁻¹ and nine tenths below 86, and the lowest three branches carry 58%. With the bulk crystal's tunnelling, the conductivity within such a grain is 0.57 W/(m K) along a, 0.57 along b and 0.44 along c. Tunnelling isn't calculated again for the mean values without four-phonon scattering, with one isotope of each element and in grains, but is held at 0.16 W/(m K).", "By the fitted force constants, the lowest optical mode at Γ is 35 cm⁻¹, moving the atoms mostly perpendicular to c, with 46% of its kinetic energy on Hg, 28% on Se and 25% on Cu; and the lowest mode of the waves that double the cell, at the zone-boundary point q = (0, 0, 1), is 31 cm⁻¹, moving the atoms mostly perpendicular to c, with 78% of its kinetic energy on Hg and 18% on Se. Under 40 cm⁻¹ the fit can be off by tens of cm⁻¹, and can hide a weak instability.", "At 600 K its phonons are strongly damped. Heat then also shifts their frequencies, which is left out, and can change the value by a third or more.", "A separate calculation of its harmonic spectrum, by frozen waves, found no imaginary mode at its own wavevectors."]}, "run_times": {"this_property": ["Drawing of randomly displaced supercells: 1 s on 4 vCPUs (Intel Xeon).", "r²SCAN single point, 144 runs: from 17 s (24 atoms, 32 k-points) to 69 s (40 atoms, 60 k-points) on 16 vCPUs, summing to 77 min.", "phono3py and FourPhonon, phonon Boltzmann transport with three-phonon scattering and randomly sampled four-phonon processes, after a fit of force constants to given forces (8 atoms, 1,210 three-phonon q-points): 3.0 min on 16 vCPUs (Intel Xeon).", "Together these used 21 vCPU-hours."]}}